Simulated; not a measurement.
{"formula": "Na3BaSr2Sb2As", "space_group": "Amm2", "property": "effective masses", "method": {"name": "r²SCAN+rVV10 without spin–orbit coupling or phonons, as the bare bands' conductivity masses, averaged over each edge's carriers at 300 K", "program": "The DFT code and BoltzTraP2 26.3.1", "known_error": "In our tests against HSE06 with spin–orbit coupling, r²SCAN's mean masses were 8% off for the electrons of 12 semiconductors and 13% off for the holes of nine, which were mostly too light."}, "notes": ["A carrier's mass is the harmonic mean over directions.", "The distance to the next band is the least at one k-point, among the states within 0.1 eV of the edge.", "Spin–orbit coupling on its heavy atoms can change the masses markedly.", "The remaining notes are on the crystal's structure and ground state.", "The gap in r²SCAN+rVV10 is typically 20 to 30% too narrow, by our tests."], "values": {"electron_mass_mₑ": 0.4, "electron_masses_by_direction_mₑ": {"along a": 0.2, "along c": 0.69, "along b": 0.87}, "electron_density_of_states_mass_mₑ": 0.42, "effective_density_of_conduction_states_at_300_K_per_cm3": 6.9e+18, "conduction_bottom_at": "Γ", "distance_to_the_next_conduction_band_eV": 0.16, "hole_mass_mₑ": 0.4, "hole_masses_by_direction_mₑ": {"along a": 0.16, "along b": 1.3, "along c": 2.0}, "hole_density_of_states_mass_mₑ": 0.68, "effective_density_of_valence_states_at_300_K_per_cm3": 1.4e+19, "valence_top_at": "Γ", "distance_to_the_next_valence_band_eV": 0.16}, "structure": {"cell": {"a": 4.828, "b": 14.314, "c": 8.109}, "sites": [["Na", "2a", 0, 0, 0], ["Na", "4d", 0, 0.1173, 0.3503], ["Ba", "2b", 0.5, 0, 0.6416], ["Sr", "4e", 0.5, 0.2006, 0.0358], ["Sb", "4d", 0, 0.1715, 0.7377], ["As", "2b", 0.5, 0, 0.2261]], "relaxed_in": "r²SCAN+rVV10", "starting_structure": "a calculated one from the Open Quantum Materials Database"}, "ground_state": {"method": "r²SCAN+rVV10", "program": "dft", "energy_above_hull_meV_per_atom": 16, "magnetic_order": "none"}, "run_times": {"this_property": ["r²SCAN+rVV10 single point with band energies (9 atoms, 45 k-points, bands at 42 k-points): 26 s on 4 vCPUs (Intel Xeon).", "r²SCAN+rVV10 single point with band energies, 5 runs (9 atoms, 45 k-points): from 14 s (bands at 136 k-points) to 24 s (bands at 251 k-points) on 16 vCPUs (Intel Xeon), summing to 87 s.", "BoltzTraP2, band interpolation and Boltzmann transport (9 atoms, 6 bands, 654 irreducible k-points): 17 s on 4 vCPUs (Intel Xeon).", "Together these used 26 vCPU-minutes."]}}